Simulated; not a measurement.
{"film": "amorphous In–Ga–Zn oxide (In:Ga:Zn = 1:2:1)", "defect": "one F in place of an O", "series": "F atoms in place of O in amorphous In–Ga–Zn oxide (In:Ga:Zn = 1:2:1), from site to site", "method": "Plane-wave PAW DFT in our DFT code, at the one k-point (¼, ¼, ¼) and at the film's own fixed lattice. r²SCAN found the structures, with the middle of a smooth cutoff at 330 eV in the searches and then at 540 eV. HSE06, DD-PBE0 and HISS are single points at those structures, at 510 eV. DD-PBE0 has 1/ε∞ = 0.287 of exact exchange, by the film's calculated ε∞, and HISS is a double range-separated hybrid. An even number of electrons was relaxed without spin, and then tested for a lower magnetic state in r²SCAN, but not in the hybrids. \"HSE06, relaxed\" is no single point, but has each structure converged again in HSE06. At each charge DFT relaxed starting structures about the site. Where a first round of those gave a form of the wanted sort, with an even number of electrons, a learned potential proposed more. The lowest form of that sort was taken, which needn't be the lowest in the cell. Where hops were searched, it then settled, step by step, into any lower minimum that it reaches with its charge kept, either over less than 0.2 eV or, if that minimum is no hop away, by a way no higher than its lowest hop. The film wasn't annealed about it. At +1 it's the ion F⁻ at the chosen O's site, or within 2.5 Å of it. At −1, r²SCAN searched for a form that traps two further electrons on metals, of which one lies within 4.2 Å of that site or of the ion. Where there is none, or the level (+1/−1) lies over the conduction edge, it's a shallow donor as far as this search shows, and any such trap is at most metastable. Its starts had the ion at or beside its site, so that form and level are for an ion that has had no time to diffuse away. Parting into a neutral vacancy and a distant ion is often lower, and is estimated apart, where both were calculated. That adds the vacancy's formation energy to that of the added ion that is its cell's lowest in r²SCAN, with no interaction or barrier. Charge 0 wasn't searched, since all three traps of one electron that we tested gave it to the band in a larger cell. A formation energy has the Fermi level at the same method's conduction edge, counts F from ½F₂ and O from ½O₂ at rest, and has Kumagai and Oba's correction for a charge's images. A level (q/q′) is the Fermi level at which those charges' lowest forms tie. Unless they say otherwise, levels are counted from the same method's conduction edge in the perfect cell, with its atoms at rest, so a positive one is in the band. The valence edge is that cell's highest filled level, and a level under it means that the holes would rather be in the band. Two charges' forms may lie at different places, and what is calculated from both then includes the energy of that move. The edges are from a 2×2×2 mesh through Γ. Electrons that spread over more than a quarter of the atoms are the band's, and give no value. Atoms' charges and spins, lengths and harmonic wavenumbers are r²SCAN's, the last with all but the defect's own atoms held. A free energy adds the ideal gases, those atoms' modes and an O₂'s spin states, less the chosen O's three modes for each O of the film that those atoms include or replace, and no other change in the film's vibrations or edges. To see whether the glass itself had relaxed, each of r²SCAN's forms was undone and relaxed, which can miss a gain. A form one hop away wasn't, and may include one. It's the end of a hop that was recorded, and others may end lower. In, Ga and Zn count as bonded to O, F or N within 2.65, 2.35 and 2.5 Å, and to Cl within 0.35 more. Two anions are bonded within 2.1 Å, or 2.3 with Cl. A metal's count of O leaves out an added O₂. Its bond to O is broken or made if it passes that length by 0.15 Å on both sides. Coordinates are in Å from the middle of the defect's anions, or from the O that has most of a lone hole, as are a form's distances to the chosen site and to other forms. The film's change leaves out any atom that is added or taken out, with its bonds.", "film's_making": "The film is modelled by 8 cubic, periodic and stoichiometric cells of 171 atoms, with no surface and no hydrogen of their own. A learned potential cooled each from a melt, at 10 K/ps from 1,900 to 700 K, at no pressure. r²SCAN relaxed the cells to zero pressure, though a cube keeps a shear stress of about 1 GPa, and aged them: it put a vacancy (neutral, and +2) or a proton at each O, or a hydride beside each metal atom, relaxed, undid that and relaxed again, and kept any form that was over 0.04 eV lower with no O–O or metal–metal bond. A wider search can still find lower ones. A sputtered or ALD film isn't made so, and its structure may differ.", "known_errors": "At 30 sites of ten such defects in three compositions, r²SCAN's search was repeated with up to twice the starts and other random shakes. Of their 55 forms, 51 kept their energy within 0.05 eV. The other four differed by 0.3 to 0.5 eV (20 to 35% of r²SCAN's mean gap), two each way, so a search can miss a lower form. The two that fell were among the five traps beside F or Cl, so the level (+1/−1) may well be too high, there by 0.15 eV. In cells four times as large, relaxed again in r²SCAN at the lower cutoff and with no new search, 55 formation energies moved by 0.13 eV, and 39 levels by 0.12 (root mean squares; both about 9% of that gap). Those of charged added O, of two holes and of two trapped electrons moved by up to 0.5. At the same structures, 16 r²SCAN levels differed in VASP by 0.04 eV, and 47 formation energies by 0.08 (root mean squares; 3 and 6% of that gap). From each method's conduction edge, 27 two-electron levels of added O, and of N, F or Cl in an O's place, lay on average 0.60 eV higher in r²SCAN than in the RPA with G₀W₀'s edge, and 0.42 higher in HSE06 (20 and 14% of G₀W₀'s gap). DD-PBE0's and HISS's differed from the RPA's by 2 and 4% of it (root mean squares).", "lab_check": "No energy or level of this defect in an amorphous film was compared with a measurement, so those and their trends with composition are unchecked. In crystals, the enthalpies of making ZnF₂ and GaF₃ from their metals' oxides and F₂, with O₂ given off, were compared with measured ones, at 298 K and with r²SCAN's harmonic modes. HSE06's were 2.5% off (0.05 eV for each F; a root mean square), within our bar of 0.2 eV, r²SCAN's and DD-PBE0's 3%, and HISS's 6%. In crystalline In₂O₃ and ZnO, r²SCAN's search found no form that traps further electrons. That agrees with measured films of In₂O₃ and (Mg,Zn)O, in which F is a shallow donor, though most of their F gives no carrier. HSE06's gap of amorphous InGaZnO₄ is 21% under measured ones, and DD-PBE0's and HISS's are 8 to 9% over.", "cell": {"atoms": "In18 Ga36 Zn18 O99", "side_Å": 13.03, "film's_density_g/cm³": 5.66}, "site": "cell 5, site 157 (In2GaZn), an O that was chosen at random, apart from its cell's others", "that_O_in_the_perfect_film": {"its_metals_(and_how_many_O_each_has)": "Zn at 1.99 Å (4 O), In at 2.16 Å (6 O), Ga at 2.18 Å (5 O), In at 2.23 Å (6 O)", "Bader_charge_e": -1.33, "electron's_potential_energy_over_the_mean_at_O_eV": 0.48, "atoms_within_3.5_Å_of_it_xyz": "O 0.00 0.00 0.00; Zn -1.26 1.50 0.37; In 0.64 -2.03 -0.40; Ga -0.25 0.42 -2.12; In 1.09 0.16 1.94; O -1.62 1.59 -1.51; O 1.41 1.30 -2.03; O 0.06 -1.44 -2.48; O 1.27 -1.96 1.74; O -2.69 0.69 1.39; O 2.81 0.93 1.04; O 2.69 -1.55 -0.67; In 3.10 0.46 -0.94; O -1.29 -2.95 -0.69; O -0.39 -0.49 3.40; O 0.74 2.14 2.66"}, "cell's_gap_eV": {"r²SCAN": 1.58, "HSE06": 2.73, "DD-PBE0": 3.8, "HISS": 3.62, "HSE06, relaxed": 2.77}, "calculated_static_permittivity_in_the_correction": 12.2, "charges": [{"charge": "+1", "starting_structures": "26", "it_is": "a fluoride ion", "its_anions": [{"atom": "F", "its_metals_(and_how_many_O_each_has)": "Zn at 2.11 Å (3 O), In at 2.22 Å (5 O), In at 2.30 Å (5 O)", "Bader_charge_e": -0.81}], "from_the_chosen_site_Å": 0.24, "film's_change": {"furthest_move": "In by 0.51 Å", "move_over_0.5_Å": "1 In", "bonds_broken": "1 In–O", "bonds_made": "1 In–O"}, "atoms_within_3.5_Å_xyz": "F 0.00 0.00 0.00; Zn -1.36 1.62 0.10; In 1.22 0.13 1.85; In 0.67 -2.10 -0.65; Ga -0.28 0.42 -2.66; O 1.29 -1.97 1.47; O -1.53 1.50 -1.78; O -2.63 0.62 1.09; O 1.35 1.25 -2.27; O 0.00 -1.41 -2.63; O 2.79 0.95 0.77; O 2.68 -1.55 -0.89; O -0.35 -0.52 3.18; O -1.28 -2.95 -0.86; O 0.79 2.13 2.45; In 3.13 0.44 -1.19; Ga -2.11 -0.11 2.72; O -2.11 -2.12 1.80; O -0.77 3.35 0.64", "its_own_atoms'_wavenumbers_cm⁻¹": [343, 264, 182], "formation_energy_eV": {"r²SCAN": -1.22, "HSE06": -1.03, "DD-PBE0": -0.63, "HISS": -0.85, "HSE06, relaxed": -0.99}, "of_which_the_images'_correction_in_r²SCAN_eV": 0.12, "to_add_for_a_free_energy_eV": {"against": "1 bar of F₂ and 0.2 bar of O₂", "100 °C": -0.06, "250 °C": -0.08, "400 °C": -0.11}}, {"charge": "−1", "starting_structures": "50, of which 29 shared their charge with a band, or had no bond to hold it", "it_is": "a fluoride ion, with two electrons trapped near it", "its_anions": [{"atom": "F", "its_metals_(and_how_many_O_each_has)": "Zn at 2.11 Å (3 O), In at 2.23 Å (5 O), In at 2.31 Å (5 O)", "Bader_charge_e": -0.82}], "trapped_electrons": {"of_the_highest_filled_level": "Ga with 3 O has 23% (and gains 0.71 e), Ga with 3 O has 16% (and gains 0.52 e)", "closest_of_those_metals": "Ga–Ga at 2.45 Å, against 2.88 in the perfect film"}, "from_the_chosen_site_Å": 0.22, "film's_change": {"furthest_move": "O by 2.42 Å", "move_over_0.5_Å": "1 O, 1 Zn and 1 Ga", "bonds_broken": "1 In–O, 3 Ga–O and 1 Zn–O", "bonds_made": "1 In–O, 1 Ga–O and 2 Zn–O"}, "atoms_within_3.5_Å_xyz": "F 0.00 0.00 0.00; Zn -1.40 1.57 0.08; In 1.23 0.07 1.86; In 0.62 -2.14 -0.58; Ga -0.23 0.59 -2.70; O 1.23 -2.04 1.54; O -1.69 1.46 -1.79; O -0.02 -1.35 -2.60; O 2.75 0.82 0.61; O -2.69 0.60 1.08; O -0.42 -0.53 3.11; O 0.81 2.06 2.47; O 2.66 -1.82 -0.74; O -1.32 -2.92 -0.84; Ga -2.18 -0.15 2.71; O -0.85 3.31 0.70", "its_own_atoms'_wavenumbers_cm⁻¹": [333, 263, 170], "trapped_electrons'_Kohn–Sham_level_from_the_conduction_edge_eV": {"r²SCAN": -1.07, "HSE06": -1.8, "DD-PBE0": -2.77, "HISS": -2.45, "HSE06, relaxed": -1.83}, "formation_energy_eV": {"r²SCAN": 0.19, "HSE06": -0.08, "DD-PBE0": -0.53, "HISS": -0.44, "HSE06, relaxed": -0.12}, "of_which_the_images'_correction_in_r²SCAN_eV": 0.09, "to_add_for_a_free_energy_eV": {"against": "1 bar of F₂ and 0.2 bar of O₂", "100 °C": -0.06}}], "between_the_charges'_forms_in_r²SCAN_Å": {"+1 and −1": 0.1}, "levels_from_the_conduction_edge_eV": {"(+1/−1)": {"r²SCAN": 0.7, "HSE06": 0.47, "DD-PBE0": 0.05, "HISS": 0.21, "HSE06, relaxed": 0.44}}, "stablest_of_these_charges_at_the_conduction_edge,_before_any_hop": {"r²SCAN": "+1", "HSE06": "+1", "DD-PBE0": "+1", "HISS": "+1", "HSE06, relaxed": "+1"}, "those_methods_agree_on_it": true, "formation_energy_of_this_site's_bare_vacancy,_before_any_settling_elsewhere,_by_charge_eV": {"+2": {"r²SCAN": 4.13, "HSE06": 4.35, "DD-PBE0": 5.26, "HISS": 5.23, "HSE06, relaxed": 4.4}, "0": {"r²SCAN": 3.78, "HSE06": 3.56, "DD-PBE0": 3.61, "HISS": 3.9, "HSE06, relaxed": 3.56}}, "energy_of_filling_it_from_½F₂,_with_electrons_at_the_conduction_edge_eV": {"from charge 0 to +1": {"r²SCAN": -5.0, "HSE06": -4.59, "DD-PBE0": -4.24, "HISS": -4.75, "HSE06, relaxed": -4.55}, "from charge +2 to +1": {"r²SCAN": -5.35, "HSE06": -5.38, "DD-PBE0": -5.9, "HISS": -6.08, "HSE06, relaxed": -5.4}}, "if_it_parts_into_that_vacancy_and_a_distant_ion": {"added_ions_compared_in_this_cell": 2, "formation_energy_of_the_lowest_at_−1_eV": {"r²SCAN": -4.02, "HSE06": -3.97, "DD-PBE0": -4.47, "HISS": -4.55, "HSE06, relaxed": -3.99}, "its_sum_with_the_neutral_vacancy's_eV": {"r²SCAN": -0.23, "HSE06": -0.42, "DD-PBE0": -0.86, "HISS": -0.65, "HSE06, relaxed": -0.43}, "that_sum_over_the_searched_form_at_−1_eV": {"r²SCAN": -0.42, "HSE06": -0.33, "DD-PBE0": -0.33, "HISS": -0.21, "HSE06, relaxed": -0.31}, "level_(+1/−1)_with_that_sum,_from_the_conduction_edge_eV": {"r²SCAN": 0.49, "HSE06": 0.31, "DD-PBE0": -0.11, "HISS": 0.1, "HSE06, relaxed": 0.28}}, "notes": ["At charge −1, the film doesn't go back once the defect is undone, but in r²SCAN stays 1.04 eV over where it began.", "In r²SCAN, HSE06, DD-PBE0, HISS and relaxed HSE06 it's a shallow donor here, unless the ion can leave its site behind, and this form at −1 is at most metastable."], "note_on_the_runs": "A run of rough relaxations has up to four, with the time of all and the steps of the longest.", "run_times": ["rough r²SCAN relaxations of a search, in our DFT code, 31 runs (171 atoms): 83 to 3,851 s each on 4 vCPUs (AMD EPYC, Intel Xeon).", "relaxations with a learned potential, and not DFT (171 atoms): 6 s on one shared H100.", "r²SCAN relaxation and single point, in our DFT code, 5 runs (171 atoms): 147 to 632 s each on 8 vCPUs (AMD EPYC, Intel Xeon).", "single points in HSE06, DD-PBE0, HISS, with the search for lower states, in our DFT code, 2 runs (171 atoms): 806 to 1,675 s each on 16 vCPUs (AMD EPYC, Intel Xeon).", "HSE06 relaxation and single point, in our DFT code (171 atoms): 32 s on one H100.", "r²SCAN force constants by finite differences, in our DFT code, 3 runs (171 atoms): 303 to 776 s each on 8 vCPUs (AMD EPYC, Intel Xeon).", "HSE06 relaxation and single point, in our DFT code (171 atoms): 599 s on 16 vCPUs (AMD EPYC).", "the molecule F₂ in each method, with its modes, in our DFT code (2 atoms): 127 s on 8 vCPUs (AMD EPYC).", "the molecule O₂ in each method, in our DFT code (2 atoms): 88 s on one H200.", "rough r²SCAN relaxations of a search, in our DFT code (171 atoms): 49 s on 8 vCPUs (AMD EPYC).", "single points in HSE06, DD-PBE0, HISS, with the search for lower states, in our DFT code (171 atoms): 51 s on one H200.", "HSE06 relaxation and single point, in our DFT code (171 atoms): 23 s on one H200.", "single points in r²SCAN, HSE06, DD-PBE0, HISS, with the search for lower states, in our DFT code (171 atoms): 123 s on one H200.", "single points in HSE06, with the search for lower states, in our DFT code (171 atoms): 34 s on one H200."]}